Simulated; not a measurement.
{"formula": "In2TeSe2", "space_group": "I4_1md", "property": "refractive index and optical absorption", "method": {"name": "r²SCAN+rVV10 by independent particles, moved to HSE06's gap, without excitons, local fields, phonons or spin–orbit coupling", "program": "dft", "known_error": "In our tests on 54 crystals with direct gaps over 1.2 eV, it missed the refractive index measured below the gap by 3% on average, while Abbe numbers were about a quarter too high, and absorption near the edge was often only half the measured."}, "notes": ["If p, d or f levels of Te form a band edge, spin–orbit coupling mixes them, which can shrink the spread between polarisations.", "The onsets share the error of HSE06's gap. In our tests on 150 semiconductors to which it gave 1 to 4 eV, HSE06 missed the measured gap by 0.3 eV on average, and was up to about 1 eV too narrow in ionic ones.", "The remaining notes are on the crystal's structure and ground state.", "The gap in r²SCAN+rVV10 is typically 20 to 30% too narrow, by our tests.", "With spin–orbit coupling a gap in r²SCAN+rVV10 is usually too narrow, so it needn't be nearer the real one than the gap without."], "caution": "Some of these results are doubtful; see the notes after them.", "values": {"refractive_index_at_long_wavelengths": 2.51, "electronic_permittivity": 6.31, "refractive_index_at_589_nm": 2.78, "refractive_index_at_589_nm_by_polarisation": {"across c": 2.78, "along c": 2.76}, "birefringence_at_long_wavelengths": 0.038, "birefringence_at_589_nm": 0.021, "abbe_number": null, "onset_of_direct_absorption_at_1_per_μm_eV": 2.24, "onset_above_band_gap_eV": 0.04, "onset_of_direct_absorption_at_10_per_μm_eV": 3.04, "direct_absorption_at_589_nm_per_μm": 0, "efficiency_of_an_ideal_solar_cell_0.5_μm_thick_by_direct_absorption_percent": 16.7}, "structure": {"cell": {"a": 7.698, "c": 11.449}, "sites": [["In", "8b", 0, 0.23, 0], ["Te", "4a", 0, 0, 0.5946], ["Se", "8b", 0, 0.2457, 0.2263]], "relaxed_in": "r²SCAN+rVV10", "starting_structure": "a calculated one, made by putting other elements into a structure from the Materials Project or the Crystallography Open Database and relaxing it with the learned potential PET-OMat"}, "ground_state": {"method": "r²SCAN+rVV10", "program": "dft", "energy_above_hull_meV_per_atom": 7, "magnetic_order": "none"}, "notes_on_the_results": {"notes": ["Every transition is moved up by 0.44 eV, which makes the least direct gap 2.20 eV, as in HSE06. That is also its band gap.", "The transition across r²SCAN+rVV10's least direct gap, at Γ, is allowed: its Kane energy 2|p|²/m is 5.1 eV, as a mean over polarisations (7.7 across c and 0.00 along c). That is summed over the 2 transitions within about 0.03 eV of the lowest.", "Some polarisation reaches 1 per μm at 2.22 eV, and at 2.72 eV all of them do, a spread of 0.50 eV. By axis, it is first reached at 2.22 eV across c and 2.72 eV along c.", "Up to 9 eV, the mean ε₂, smoothed, has peaks of 4.1 at 3.5 eV and 13 at 4.6 eV.", "The mean index rises by 0.2200 from 656 to 486 nm, for an Abbe number of 8.1, which doesn't count, since the crystal absorbs at or near those wavelengths.", "Sunlight (AM1.5G) offers 10.6 mA/cm² above the band gap of 2.20 eV, of which a film 500 nm thick on a mirror, with no reflection at its front, absorbs 9.5. With only the radiative loss of a perfect absorber with that gap, a film's efficiency would be 16.7%.", "Spin–orbit coupling, which is left out, narrows the least direct gap by 0.18 eV, and may move the onsets by as much. The absorption at 589 nm could then be much stronger."]}, "run_times": {"this_property": ["HSE06 single point with band energies (10 atoms, 3×3×3 k-mesh, bands at 1 k-point): 24 s on 16 vCPUs (AMD EPYC).", "r²SCAN+rVV10 single point with independent-particle optics, 2 runs (10 atoms, 75 k-points): 25 s (1 k-point for the optics, 21 empty bands) and 3.5 min (59 empty bands) on 4 vCPUs (AMD EPYC).", "Together these used 22 vCPU-minutes."]}}